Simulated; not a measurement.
{"material": "HfGa₂ on AlN(0001)", "family": "contacts to nitride semiconductors", "design": {"semiconductor": "AlN", "face": "(0001)", "contact": "HfGa2"}, "name": "HfGa₂ on AlN(0001)", "semiconductor": "AlN", "semiconductor_face": "(0001)", "contact": "HfGa2", "contact_structure": "relaxed from COD 1522868", "contact_space_group": "I4_1/amd", "spin": "none, so any magnetic order is left out", "terminating_element": null, "segregated_element": null, "method": "Periodic cells of alternating semiconductor and contact, each with two interfaces and its own orientation of the contact, which takes the strain. The learned potential PET-MAD chose each cell's endings and arrangement. Our DFT code then relaxed all but the semiconductor's middle in r²SCAN (PAW, 480 eV). A barrier joins r²SCAN's Fermi level to the bulk's HSE06 band edges through the electrostatic potential in that middle, with spin–orbit coupling in the valence edge. It is the named face's, and the interface energy is the mean of that face's and the opposite one's. The interface energy is against the bulk semiconductor and the strained contact, whose strain energy is the learned potential's, at the chemical potentials given, which are in the middle of any range that is left free, and against the pure element for any added atoms. That with no reservoir has each cell at the potentials that favour it least, of those that the two crystals allow. A relaxation has settled once its forces are under 0.12 eV/Å and the next step promises under 0.03 eV, or once they are under 0.35 eV/Å and two steps have gained under 0.03 eV.", "check_against_measurements": {"summary": "This method failed its comparison with measurements on such contacts. Against published electron barriers of 13 contacts on GaN and AlN, it was 1.16 eV off (root mean square), though studies of n-type and p-type layers differ by more than that among themselves. Within one study, the difference between two contacts was 1.00 eV off, which is worse than the 0.42 eV of predicting none. AlGaN₂, BN, most compounds and interface energies are unchecked. That comparison came before the search was made to favour stoichiometric faces, and a rerun of most of its cases was still worse than predicting none. The calculated gaps of GaN and AlN are 3.15 and 5.61 eV, against a measured 3.43 (Liu et al., MRS Proceedings) and 6.02 (Physical Review B 82, 075208, 2010). So these values are this method's, and aren't known to be a real contact's.", "properties": {}}, "notes": ["with one cell, the barrier is that of the arrangement found, and another search could give a different one", "on this polar face the barrier is rough, as the potential's slope in the semiconductor's middle is followed in a straight line to the face", "every interface is clean and at 0 K; the search lets the outer 3 to 4 Å of each crystal mix, which for a reactive metal can take up most or all of the contact, as that may be only 11 Å thick", "the search is short and can miss the lowest arrangement, and the barriers have no image lowering or band bending", "the k-mesh is shifted to leave out the zone's centre, so states at a band's very edge aren't sampled; a negative barrier means that the Fermi level lies in the band, and its size is rough", "VASP supplied the band edges' small steps from the k-mesh to the true extrema, and the spin–orbit shift", "in choosing the cells, any more or less N than a stoichiometric face has was priced at whichever end of the semiconductor's range of chemical potentials favours it least", "the search could add or remove outer atoms, so the element that meets the contact needn't be the one that usually ends this face"], "electron_barrier_eV": 2.62, "hole_barrier_eV": 2.99, "hse06_band_gap_eV": 5.61, "interface_energy_J_per_m2": 1.99, "interface_energy_with_no_reservoir_J_per_m2": 1.99, "values_are": "means over the cells", "cells_without_a_result": 0, "barrier_standard_error_eV": 0.27, "barrier_standard_error_is": "from the 0.27 eV by which such a contact's cells usually scatter", "chemical_potentials_against_the_elements_eV": {"Al": -1.63, "N": -1.63, "Hf": -0.75, "Ga": -0.38}, "cells": [{"contact_face": "(001)", "contact_strains_percent": [-1.9, -5.6], "area_angstrom2": 75.2, "formula": "Al81Ga60Hf30N81", "electron_barrier_eV": 2.62, "hole_barrier_eV": 2.99, "interface_energy_J_per_m2": 1.99, "rough_electron_barrier_at_the_opposite_face_eV": 2.43, "k_mesh": [6, 2, 1], "largest_force_eV_per_angstrom": 0.088, "relaxation_settled": true, "thickest_mixed_layer_angstrom": 0.0, "contact_atoms": 90, "contact_atoms_over_3.6_angstrom_from_the_semiconductors": 70, "structure_from_the_learned_potential": {"lattice_angstrom": [[0.0, 5.38, 0.0], [-13.977, -2.69, 0.0], [6.301, 0.819, 43.384]], "species": ["Hf", "Hf", "Hf", "Hf", "Hf", "Ga", "Ga", "Ga", "Ga", "Ga", "Ga", "Ga", "Ga", "Ga", "Ga", "Hf", "Hf", "Hf", "Hf", "Hf", "N", "N", "N", "N", "N", "N", "N", "N", "N", "Al", "Al", "Al", "Al", "Al", "Al", "Al", "Al", "Al", "N", "N", "N", "N", "N", "N", "N", "N", "N", "Al", "Al", "Al", "Al", "Al", "Al", "Al", "Al", "Al", "N", "N", "N", "N", "N", "N", "N", "N", "N", "Al", "Al", "Al", "Al", "Al", "Al", "Al", "Al", "Al", "N", "N", "N", "N", "N", "N", "N", "N", "N", "Al", "Al", "Al", "Al", "Al", "Al", "Al", "Al", "Al", "N", "N", "N", "N", "N", "N", "N", "N", "N", "Al", "Al", "Al", "Al", "Al", "Al", "Al", "Al", "Al", "N", "N", "N", "N", "N", "N", "N", "N", "N", "Al", "Al", "Al", "Al", "Al", "Al", "Al", "Al", "Al", "N", "N", "N", "N", "N", "N", "N", "N", "N", "Al", "Al", "Al", "Al", "Al", "Al", "Al", "Al", "Al", "N", "N", "N", "N", "N", "N", "N", "N", "N", "Al", "Al", "Al", "Al", "Al", "Al", "Al", "Al", "Al", "N", "N", "N", "N", "N", "N", "N", "N", "N", "Al", "Al", "Al", "Al", "Al", "Al", "Al", "Al", "Al", "Ga", "Ga", "Ga", "Ga", "Ga", "Ga", "Ga", "Ga", "Ga", "Ga", "Hf", "Hf", "Hf", "Hf", "Hf", "Ga", "Ga", "Ga", "Ga", "Ga", "Ga", "Ga", "Ga", "Ga", "Ga", "Hf", "Hf", "Hf", "Hf", "Hf", "Ga", "Ga", "Ga", "Ga", "Ga", "Ga", "Ga", "Ga", "Ga", "Ga", "Hf", "Hf", "Hf", "Hf", "Hf", "Ga", "Ga", "Ga", "Ga", "Ga", "Ga", "Ga", "Ga", "Ga", "Ga", "Hf", "Hf", "Hf", "Hf", "Hf", "Ga", "Ga", "Ga", "Ga", "Ga", "Ga", "Ga", "Ga", "Ga", "Ga"], "cartesian_positions_angstrom": [[-1.077, 2.099, -15.173], [-9.473, -0.604, -15.133], [-12.223, 2.056, -15.129], [-3.86, -0.563, -15.137], [-6.621, 2.072, -15.135], [-6.67, -0.602, -14.81], [-1.078, 4.779, -14.727], [-12.246, -0.621, -14.636], [-9.468, 2.061, -14.569], [-3.853, 2.126, -14.529], [-5.358, 3.549, -12.979], [-7.99, 0.652, -12.959], [-13.725, 0.679, -12.971], [-2.385, 0.766, -12.938], [-10.873, -1.942, -12.879], [-13.658, -2.093, -12.335], [-8.084, 3.305, -12.338], [-2.645, 3.48, -12.094], [-5.05, 0.827, -12.043], [-10.867, 0.752, -11.938], [-4.616, 2.549, -10.37], [-3.168, -0.126, -10.354], [-12.342, 0.018, -10.307], [-9.4, 0.01, -10.321], [-10.869, 2.543, -10.273], [-7.775, 2.784, -10.295], [-1.608, 2.757, -10.288], [-13.958, -2.588, -10.284], [-6.153, 0.066, -10.264], [-7.768, -0.786, -9.674], [-13.971, -0.782, -9.674], [-4.683, 4.375, -9.668], [-3.084, 1.695, -9.671], [-10.873, -1.018, -9.652], [-1.537, 4.544, -9.648], [-12.445, 1.795, -9.626], [-6.234, 1.847, -9.635], [-9.294, 1.791, -9.63], [-7.767, -0.873, -7.798], [-13.977, -0.869, -7.798], [-3.101, 1.764, -7.793], [-4.664, 4.447, -7.789], [-10.87, -0.924, -7.774], [-1.549, 4.501, -7.783], [-6.217, 1.811, -7.774], [-12.439, 1.795, -7.757], [-9.3, 1.792, -7.762], [-1.558, 2.695, -7.178], [-6.208, 0.002, -7.178], [-12.419, -0.003, -7.165], [-9.323, -0.005, -7.163], [-3.116, -0.018, -7.165], [-0.003, 0.023, -7.162], [-4.65, 2.671, -7.158], [-7.764, 2.711, -7.158], [-10.87, 2.675, -7.153], [-12.423, -0.002, -5.279], [-9.319, -0.002, -5.279], [-10.87, 2.685, -5.273], [-6.21, -0.001, -5.289], [-7.763, 2.695, -5.277], [-3.11, -0.005, -5.282], [-4.655, 2.684, -5.278], [-0.004, 0.006, -5.279], [-1.556, 2.69, -5.29], [-0.002, 1.797, -4.671], [-10.871, -0.899, -4.67], [-12.426, 1.792, -4.672], [-7.764, -0.893, -4.67], [-9.316, 1.792, -4.67], [-4.661, 4.479, -4.671], [-6.211, 1.792, -4.672], [-1.555, 4.482, -4.673], [-3.104, 1.789, -4.671], [0.0, 1.793, -2.781], [-10.871, -0.897, -2.781], [-12.424, 1.793, -2.781], [-7.765, -0.897, -2.781], [-9.318, 1.793, -2.781], [-4.659, 4.483, -2.781], [-6.212, 1.793, -2.781], [-1.553, 4.483, -2.781], [-3.106, 1.793, -2.781], [-12.424, 0.0, -2.193], [-9.318, 0.0, -2.193], [-10.871, 2.69, -2.193], [-6.212, 0.0, -2.193], [-7.765, 2.69, -2.193], [-3.106, 0.0, -2.193], [-4.659, 2.69, -2.193], [0.0, 0.0, -2.193], [-1.553, 2.69, -2.193], [-12.424, 0.0, -0.294], [-9.318, 0.0, -0.294], [-10.871, 2.69, -0.294], [-6.212, 0.0, -0.294], [-7.765, 2.69, -0.294], [-3.106, 0.0, -0.294], [-4.659, 2.69, -0.294], [0.0, 0.0, -0.294], [-1.553, 2.69, -0.294], [0.0, 1.793, 0.294], [-10.871, -0.897, 0.294], [-12.424, 1.793, 0.294], [-7.765, -0.897, 0.294], [-9.318, 1.793, 0.294], [-4.659, 4.483, 0.294], [-6.212, 1.793, 0.294], [-1.553, 4.483, 0.294], [-3.106, 1.793, 0.294], [0.0, 1.793, 2.193], [-10.871, -0.897, 2.193], [-12.424, 1.793, 2.193], [-7.765, -0.897, 2.193], [-9.318, 1.793, 2.193], [-4.659, 4.483, 2.193], [-6.212, 1.793, 2.193], [-1.553, 4.483, 2.193], [-3.106, 1.793, 2.193], [-12.424, 0.0, 2.781], [-9.318, 0.0, 2.781], [-10.871, 2.69, 2.781], [-6.212, 0.0, 2.781], [-7.765, 2.69, 2.781], [-3.106, 0.0, 2.781], [-4.659, 2.69, 2.781], [0.0, 0.0, 2.781], [-1.553, 2.69, 2.781], [-12.424, 0.001, 4.687], [-9.317, -0.0, 4.69], [-10.872, 2.689, 4.69], [-6.212, 0.001, 4.688], [-7.764, 2.69, 4.687], [-3.106, 0.0, 4.689], [-4.66, 2.69, 4.688], [0.0, 0.002, 4.688], [-1.552, 2.69, 4.688], [0.001, 1.794, 5.267], [-10.872, -0.896, 5.263], [-12.426, 1.793, 5.266], [-7.763, -0.897, 5.265], [-9.316, 1.794, 5.263], [-4.661, 4.484, 5.262], [-6.213, 1.794, 5.267], [-1.551, 4.483, 5.262], [-3.106, 1.795, 5.262], [-10.872, -0.894, 7.175], [-3.105, 1.796, 7.174], [-9.316, 1.795, 7.175], [-1.55, 4.484, 7.174], [-4.662, 4.484, 7.174], [-7.758, -0.898, 7.179], [-12.43, 1.793, 7.18], [-6.213, 1.797, 7.182], [-13.974, -0.893, 7.182], [-3.106, -0.001, 7.731], [-9.314, -0.001, 7.734], [-10.874, 2.689, 7.735], [-4.658, 2.692, 7.743], [-1.552, 2.692, 7.743], [-6.209, 0.005, 7.751], [-0.003, 0.005, 7.752], [-7.767, 2.691, 7.754], [-12.421, 0.002, 7.755], [-3.107, -0.01, 9.636], [-9.31, -0.01, 9.64], [-10.879, 2.68, 9.642], [-1.559, 2.692, 9.663], [-4.653, 2.692, 9.662], [-6.203, 0.009, 9.675], [-0.013, 0.009, 9.676], [-12.409, 0.001, 9.685], [-7.78, 2.691, 9.685], [-9.336, 1.768, 10.243], [-4.651, -0.892, 10.25], [-10.852, -0.92, 10.245], [-1.565, 4.486, 10.25], [-7.762, -0.885, 10.256], [-12.43, 1.805, 10.258], [-3.106, 1.761, 10.241], [-0.005, 1.803, 10.28], [-6.207, 1.802, 10.281], [-4.524, 1.523, 12.782], [-1.759, 1.494, 12.8], [-9.971, 1.473, 12.833], [-10.251, -1.214, 12.835], [-7.185, 1.674, 12.85], [-13.069, -0.979, 12.847], [-12.778, 1.712, 12.872], [-4.564, 4.238, 12.877], [-7.441, -0.997, 12.881], [-1.663, 4.214, 12.892], [-3.143, 2.886, 14.987], [-11.527, 0.227, 14.999], [-8.718, 2.919, 15.007], [-0.331, 0.215, 15.038], [-5.924, 0.208, 15.037], [-3.133, 0.198, 15.312], [-8.723, 0.224, 15.344], [-11.518, 2.914, 15.346], [-5.928, 2.893, 15.375], [-0.338, 2.897, 15.372], [-10.131, 1.574, 17.214], [-7.323, -1.144, 17.241], [-1.744, 4.246, 17.221], [-12.91, -1.145, 17.239], [-4.532, 1.549, 17.224], [-12.926, 1.543, 17.668], [-10.115, -1.114, 17.662], [-4.525, 4.242, 17.664], [-1.741, 1.556, 17.666], [-7.342, 1.543, 17.676], [-0.346, 2.902, 19.638], [-11.521, 2.904, 19.623], [-5.932, 2.898, 19.628], [-3.137, 0.211, 19.634], [-8.732, 0.217, 19.644], [-0.334, 0.215, 19.648], [-11.517, 0.216, 19.65], [-5.925, 0.211, 19.649], [-3.129, 2.902, 19.65], [-8.72, 2.909, 19.649], [-12.919, 1.555, 21.619], [-10.126, -1.14, 21.618], [-4.536, 4.238, 21.617], [-1.737, 1.546, 21.62], [-7.326, 1.552, 21.622], [-1.738, 4.239, 22.03], [-12.924, -1.136, 22.031], [-7.332, -1.138, 22.031], [-4.534, 1.546, 22.031], [-10.122, 1.553, 22.033], [-0.342, 0.21, 23.886], [-11.523, 0.212, 23.86], [-5.926, 0.208, 23.876], [-3.142, 2.888, 23.859], [-8.729, 2.896, 23.882], [-0.349, 2.903, 24.281], [-11.525, 2.903, 24.282], [-5.932, 2.9, 24.281], [-3.13, 0.197, 24.288], [-8.723, 0.207, 24.281], [-1.73, 4.259, 26.294], [-12.925, -1.124, 26.259], [-7.316, -1.127, 26.282], [-4.545, 1.543, 26.261], [-10.131, 1.576, 26.264], [-12.912, 1.552, 26.272], [-10.139, -1.112, 26.262], [-4.525, 4.228, 26.279], [-1.77, 1.584, 26.274], [-7.337, 1.562, 26.264]]}, "structure_relaxed_in_r2scan": {"lattice_angstrom": [[0.0, 5.38, 0.0], [-13.977, -2.69, 0.0], [6.321, 0.78, 43.125]], "species": ["Hf", "Hf", "Hf", "Hf", "Hf", "Ga", "Ga", "Ga", "Ga", "Ga", "Ga", "Ga", "Ga", "Ga", "Ga", "Hf", "Hf", "Hf", "Hf", "Hf", "N", "N", "N", "N", "N", "N", "N", "N", "N", "Al", "Al", "Al", "Al", "Al", "Al", "Al", "Al", "Al", "N", "N", "N", "N", "N", "N", "N", "N", "N", "Al", "Al", "Al", "Al", "Al", "Al", "Al", "Al", "Al", "N", "N", "N", "N", "N", "N", "N", "N", "N", "Al", "Al", "Al", "Al", "Al", "Al", "Al", "Al", "Al", "N", "N", "N", "N", "N", "N", "N", "N", "N", "Al", "Al", "Al", "Al", "Al", "Al", "Al", "Al", "Al", "N", "N", "N", "N", "N", "N", "N", "N", "N", "Al", "Al", "Al", "Al", "Al", "Al", "Al", "Al", "Al", "N", "N", "N", "N", "N", "N", "N", "N", "N", "Al", "Al", "Al", "Al", "Al", "Al", "Al", "Al", "Al", "N", "N", "N", "N", "N", "N", "N", "N", "N", "Al", "Al", "Al", "Al", "Al", "Al", "Al", "Al", "Al", "N", "N", "N", "N", "N", "N", "N", "N", "N", "Al", "Al", "Al", "Al", "Al", "Al", "Al", "Al", "Al", "N", "N", "N", "N", "N", "N", "N", "N", "N", "Al", "Al", "Al", "Al", "Al", "Al", "Al", "Al", "Al", "Ga", "Ga", "Ga", "Ga", "Ga", "Ga", "Ga", "Ga", "Ga", "Ga", "Hf", "Hf", "Hf", "Hf", "Hf", "Ga", "Ga", "Ga", "Ga", "Ga", "Ga", "Ga", "Ga", "Ga", "Ga", "Hf", "Hf", "Hf", "Hf", "Hf", "Ga", "Ga", "Ga", "Ga", "Ga", "Ga", "Ga", "Ga", "Ga", "Ga", "Hf", "Hf", "Hf", "Hf", "Hf", "Ga", "Ga", "Ga", "Ga", "Ga", "Ga", "Ga", "Ga", "Ga", "Ga", "Hf", "Hf", "Hf", "Hf", "Hf", "Ga", "Ga", "Ga", "Ga", "Ga", "Ga", "Ga", "Ga", "Ga", "Ga"], "cartesian_positions_angstrom": [[-1.081, 2.135, -15.128], [-9.467, -0.562, -15.104], [-12.255, 2.119, -15.092], [-3.879, -0.516, -15.101], [-6.657, 2.13, -15.091], [-6.668, -0.549, -14.671], [-1.09, 4.807, -14.683], [-12.257, -0.561, -14.622], [-9.481, 2.107, -14.606], [-3.878, 2.173, -14.6], [-5.346, 3.526, -12.955], [-8.038, 0.738, -12.97], [-13.728, 0.727, -12.972], [-2.428, 0.815, -12.995], [-10.89, -1.904, -12.93], [-13.679, -2.034, -12.305], [-8.121, 3.378, -12.302], [-2.646, 3.519, -12.096], [-5.085, 0.813, -12.083], [-10.834, 0.763, -11.988], [-4.625, 2.569, -10.287], [-3.161, -0.122, -10.33], [-12.35, 0.017, -10.254], [-9.385, -0.004, -10.3], [-10.873, 2.56, -10.21], [-7.767, 2.79, -10.269], [-1.599, 2.747, -10.277], [-13.956, -2.584, -10.252], [-6.157, 0.072, -10.226], [-7.757, -0.783, -9.662], [-13.965, -0.779, -9.66], [-4.68, 4.385, -9.676], [-3.092, 1.698, -9.69], [-10.875, -1.007, -9.665], [-1.528, 4.542, -9.66], [-12.441, 1.794, -9.626], [-6.23, 1.849, -9.627], [-9.29, 1.795, -9.652], [-7.765, -0.876, -7.769], [-13.978, -0.873, -7.766], [-3.096, 1.761, -7.777], [-4.662, 4.454, -7.766], [-10.866, -0.919, -7.752], [-1.549, 4.496, -7.769], [-6.22, 1.809, -7.741], [-12.443, 1.795, -7.732], [-9.296, 1.788, -7.751], [-1.559, 2.694, -7.183], [-6.205, 0.002, -7.18], [-12.416, -0.003, -7.171], [-9.322, -0.003, -7.168], [-3.113, -0.018, -7.172], [-0.004, 0.019, -7.164], [-4.647, 2.672, -7.172], [-7.765, 2.708, -7.16], [-10.868, 2.675, -7.172], [-12.422, -0.004, -5.269], [-9.317, -0.002, -5.268], [-10.869, 2.684, -5.269], [-6.209, -0.0, -5.275], [-7.764, 2.696, -5.264], [-3.108, -0.006, -5.273], [-4.652, 2.683, -5.272], [-0.004, 0.006, -5.268], [-1.556, 2.692, -5.279], [-0.002, 1.797, -4.68], [-10.87, -0.901, -4.681], [-12.424, 1.792, -4.683], [-7.763, -0.893, -4.678], [-9.317, 1.792, -4.679], [-4.66, 4.478, -4.682], [-6.21, 1.793, -4.682], [-1.554, 4.483, -4.68], [-3.103, 1.788, -4.681], [0.0, 1.793, -2.781], [-10.871, -0.897, -2.781], [-12.424, 1.793, -2.781], [-7.765, -0.897, -2.781], [-9.318, 1.793, -2.781], [-4.659, 4.483, -2.781], [-6.212, 1.793, -2.781], [-1.553, 4.483, -2.781], [-3.106, 1.793, -2.781], [-12.424, 0.0, -2.193], [-9.318, 0.0, -2.193], [-10.871, 2.69, -2.193], [-6.212, 0.0, -2.193], [-7.765, 2.69, -2.193], [-3.106, 0.0, -2.193], [-4.659, 2.69, -2.193], [0.0, 0.0, -2.193], [-1.553, 2.69, -2.193], [-12.424, 0.0, -0.294], [-9.318, 0.0, -0.294], [-10.871, 2.69, -0.294], [-6.212, 0.0, -0.294], [-7.765, 2.69, -0.294], [-3.106, 0.0, -0.294], [-4.659, 2.69, -0.294], [0.0, 0.0, -0.294], [-1.553, 2.69, -0.294], [0.0, 1.793, 0.294], [-10.871, -0.897, 0.294], [-12.424, 1.793, 0.294], [-7.765, -0.897, 0.294], [-9.318, 1.793, 0.294], [-4.659, 4.483, 0.294], [-6.212, 1.793, 0.294], [-1.553, 4.483, 0.294], [-3.106, 1.793, 0.294], [0.0, 1.793, 2.193], [-10.871, -0.897, 2.193], [-12.424, 1.793, 2.193], [-7.765, -0.897, 2.193], [-9.318, 1.793, 2.193], [-4.659, 4.483, 2.193], [-6.212, 1.793, 2.193], [-1.553, 4.483, 2.193], [-3.106, 1.793, 2.193], [-12.424, 0.0, 2.781], [-9.318, 0.0, 2.781], [-10.871, 2.69, 2.781], [-6.212, 0.0, 2.781], [-7.765, 2.69, 2.781], [-3.106, 0.0, 2.781], [-4.659, 2.69, 2.781], [0.0, 0.0, 2.781], [-1.553, 2.69, 2.781], [-12.424, -0.002, 4.681], [-9.317, -0.002, 4.684], [-10.872, 2.688, 4.683], [-6.212, 0.0, 4.684], [-7.764, 2.688, 4.682], [-3.108, -0.001, 4.683], [-4.661, 2.687, 4.683], [0.001, 0.0, 4.682], [-1.553, 2.688, 4.683], [0.002, 1.793, 5.274], [-10.872, -0.898, 5.273], [-12.426, 1.79, 5.274], [-7.763, -0.9, 5.274], [-9.317, 1.793, 5.272], [-4.66, 4.479, 5.272], [-6.213, 1.793, 5.279], [-1.552, 4.483, 5.268], [-3.108, 1.793, 5.273], [-10.873, -0.899, 7.174], [-3.108, 1.792, 7.176], [-9.318, 1.793, 7.174], [-1.552, 4.484, 7.165], [-4.661, 4.475, 7.173], [-7.759, -0.903, 7.175], [-12.43, 1.786, 7.175], [-6.215, 1.794, 7.186], [-13.973, -0.896, 7.178], [-3.108, -0.007, 7.754], [-9.314, -0.005, 7.753], [-10.878, 2.684, 7.759], [-4.659, 2.686, 7.779], [-1.552, 2.693, 7.755], [-6.208, -0.003, 7.769], [-0.003, 0.0, 7.765], [-7.77, 2.688, 7.778], [-12.42, -0.004, 7.781], [-3.111, -0.015, 9.646], [-9.305, -0.008, 9.644], [-10.889, 2.674, 9.653], [-1.554, 2.703, 9.659], [-4.652, 2.674, 9.696], [-6.203, -0.002, 9.67], [-0.011, 0.007, 9.669], [-12.415, -0.012, 9.699], [-7.783, 2.69, 9.701], [-9.348, 1.769, 10.264], [-4.654, -0.899, 10.295], [-10.842, -0.923, 10.284], [-1.562, 4.496, 10.27], [-7.76, -0.882, 10.276], [-12.439, 1.794, 10.296], [-3.084, 1.756, 10.268], [-0.015, 1.792, 10.284], [-6.221, 1.781, 10.303], [-4.515, 1.517, 12.811], [-1.733, 1.508, 12.725], [-10.019, 1.5, 12.829], [-10.257, -1.165, 12.797], [-7.174, 1.633, 12.861], [-13.033, -1.018, 12.895], [-12.825, 1.672, 12.859], [-4.59, 4.254, 12.867], [-7.407, -1.017, 12.884], [-1.679, 4.237, 12.886], [-3.136, 2.912, 14.952], [-11.525, 0.241, 14.989], [-8.718, 2.936, 14.979], [-0.337, 0.216, 15.03], [-5.918, 0.205, 15.044], [-3.136, 0.223, 15.217], [-8.722, 0.243, 15.23], [-11.521, 2.929, 15.22], [-5.921, 2.894, 15.256], [-0.335, 2.905, 15.264], [-10.128, 1.584, 17.144], [-7.322, -1.133, 17.175], [-1.745, 4.254, 17.168], [-12.905, -1.126, 17.157], [-4.524, 1.569, 17.147], [-12.921, 1.562, 17.535], [-10.114, -1.106, 17.518], [-4.525, 4.257, 17.539], [-1.736, 1.566, 17.527], [-7.329, 1.558, 17.535], [-0.338, 2.908, 19.487], [-11.518, 2.917, 19.475], [-5.93, 2.912, 19.485], [-3.131, 0.22, 19.487], [-8.723, 0.221, 19.488], [-0.337, 0.221, 19.536], [-11.516, 0.226, 19.521], [-5.922, 0.223, 19.536], [-3.136, 2.907, 19.531], [-8.728, 2.912, 19.529], [-12.91, 1.567, 21.49], [-10.128, -1.123, 21.486], [-4.529, 4.251, 21.494], [-1.738, 1.566, 21.498], [-7.324, 1.571, 21.497], [-1.734, 4.254, 21.861], [-12.919, -1.121, 21.857], [-7.328, -1.12, 21.855], [-4.531, 1.563, 21.862], [-10.119, 1.567, 21.858], [-0.34, 0.223, 23.735], [-11.522, 0.224, 23.72], [-5.932, 0.217, 23.733], [-3.134, 2.911, 23.736], [-8.725, 2.915, 23.73], [-0.343, 2.913, 24.059], [-11.521, 2.913, 24.062], [-5.928, 2.908, 24.06], [-3.136, 0.219, 24.063], [-8.729, 0.222, 24.054], [-1.73, 4.265, 26.051], [-12.939, -1.128, 26.041], [-7.329, -1.129, 26.043], [-4.552, 1.548, 26.053], [-10.13, 1.579, 26.046], [-12.912, 1.56, 26.062], [-10.138, -1.108, 26.049], [-4.53, 4.238, 26.063], [-1.755, 1.58, 26.062], [-7.33, 1.563, 26.051]]}}], "run_times": ["structure search with the learned potential PET-MAD (252 atoms): 1,033 s on 16 vCPUs (Intel Xeon).", "r²SCAN relaxation in our DFT code (252 atoms): 885 s on 16 vCPUs (AMD EPYC).", "r²SCAN single point in our DFT code (252 atoms): 1,150 s on 60 vCPUs (AMD EPYC)."]}